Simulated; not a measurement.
{"formula": "C10H11FINO2", "space_group": "P-1", "property": "relaxed structure and formation energy", "method": {"name": "r²SCAN+rVV10", "program": "dft", "known_error": "On molecular and organic crystals with hydrogen in our tests, none with a Hubbard U, it put 14 formation energies 0.1 eV per atom below their measured enthalpies, and made volumes 5% too small, on average. Its competing phases and elements may have used any of our builds. Put on one zero, their energies agreed within 0.13 meV per atom in nine of ten, but about one magnetic run in fifty ended in another state."}, "notes": ["The values with spin–orbit coupling rest on a further run, with no atom moved. All the others leave it out.", "The hull is built from a list of measured and predicted phases of these elements, in the same method. Most of those were relaxed by a learned potential and then loosely by DFT, which in a few left the potential's cell as it was.", "The formation energy leaves out zero-point energy, which matters with so much hydrogen, and in our tests those of compounds rich in N–H bonds lay 0.06 to 0.19 eV per atom below their measured enthalpies.", "The cohesive energy is relative to free atoms, and not to free molecules.", "An organic compound can lie far above the hull and still keep, since its bonds change only over high barriers.", "The groups are judged by their atoms' distances, and leave out bonds to metals.", "A label such as C1 counts that element's sites, in the structure's order.", "The formation energy is relative to graphite, H₂ molecules, O₂ molecules, N₂ molecules, solid I₂ and F₂ molecules.", "Our list of phases has no other structure of this formula, so none was compared.", "In a crystal of molecules, the gap in r²SCAN+rVV10 was typically 35 to 45% narrower than by G₀W₀ in our tests."], "structure": {"cell": {"a": 7.567, "b": 7.8, "c": 10.576, "alpha": 102.67, "beta": 92.49, "gamma": 119.12}, "sites": [["C", "2i", 0.0407, 0.3149, 0.3886], ["C", "2i", 0.0692, 0.1721, 0.6966], ["C", "2i", 0.0727, 0.6, 0.7962], ["C", "2i", 0.116, 0.6969, 0.6962], ["C", "2i", 0.13, 0.5093, 0.188], ["C", "2i", 0.1478, 0.1381, 0.9054], ["C", "2i", 0.1601, 0.2604, 0.5864], ["C", "2i", 0.2421, 0.4217, 0.3647], ["C", "2i", 0.2879, 0.5195, 0.2658], ["C", "2i", 0.3353, 0.1902, 0.9971], ["H", "2i", 0.0422, 0.9736, 0.8692], ["H", "2i", 0.0636, 0.2094, 0.9502], ["H", "2i", 0.1354, 0.811, 0.4798], ["H", "2i", 0.1934, 0.6092, 0.8613], ["H", "2i", 0.2493, 0.1913, 0.5464], ["H", "2i", 0.2691, 0.4248, 0.6289], ["H", "2i", 0.2894, 0.1334, 0.0828], ["H", "2i", 0.3651, 0.4271, 0.4246], ["H", "2i", 0.4182, 0.1207, 0.9483], ["H", "2i", 0.4397, 0.3551, 0.0324], ["H", "2i", 0.444, 0.6042, 0.2491], ["O", "2i", 0.113, 0.9207, 0.3005], ["O", "2i", 0.2164, 0.2141, 0.7922], ["N", "2i", 0.0022, 0.7809, 0.5126], ["I", "2i", 0.4249, 0.8678, 0.6765], ["F", "2i", 0.1754, 0.6087, 0.0936]], "relaxed_in": "r²SCAN+rVV10", "before_relaxation": {"source": "a measured one from the Crystallography Open Database", "space_group": "P-1", "cell": {"a": 7.585, "b": 7.958, "c": 10.824, "alpha": 100.88, "beta": 93.12, "gamma": 118.46}, "sites": [["C", "2i", 0.0391, 0.317, 0.3876], ["C", "2i", 0.0617, 0.1694, 0.6901], ["C", "2i", 0.0716, 0.6003, 0.7964], ["C", "2i", 0.1161, 0.6949, 0.6975], ["C", "2i", 0.1285, 0.507, 0.1902], ["C", "2i", 0.1419, 0.1345, 0.8956], ["C", "2i", 0.1533, 0.2581, 0.5829], ["C", "2i", 0.2376, 0.4232, 0.3664], ["C", "2i", 0.2846, 0.5191, 0.2684], ["C", "2i", 0.3287, 0.1892, 0.9854], ["H", "2i", 0.0533, 0.9895, 0.87], ["H", "2i", 0.0641, 0.193, 0.9373], ["H", "2i", 0.1337, 0.8629, 0.5124], ["H", "2i", 0.1772, 0.6096, 0.8536], ["H", "2i", 0.2344, 0.1994, 0.5468], ["H", "2i", 0.2451, 0.4019, 0.6155], ["H", "2i", 0.2891, 0.1398, 0.0616], ["H", "2i", 0.3448, 0.4304, 0.4209], ["H", "2i", 0.4043, 0.1305, 0.9431], ["H", "2i", 0.4147, 0.3329, 0.0103], ["H", "2i", 0.4214, 0.5913, 0.2558], ["O", "2i", 0.1164, 0.9211, 0.3071], ["O", "2i", 0.2088, 0.2106, 0.7841], ["N", "2i", 0.0065, 0.7788, 0.5149], ["I", "2i", 0.4227, 0.8607, 0.6795], ["F", "2i", 0.1743, 0.6035, 0.0951]]}}, "values": {"formation_energy_eV_per_atom": -0.27, "energy_above_hull_meV_per_atom": 256, "cohesive_energy_eV_per_atom": 4.72, "band_gap_eV": 2.98, "gap_is_direct": false, "least_direct_gap_eV": 3.04, "density_g_per_cm3": 2.05, "volume_Å3_per_atom": 10.07, "magnetic_order": "none", "formation_energy_with_spin_orbit_eV_per_atom": -0.269, "band_gap_with_spin_orbit_eV": 2.98, "least_direct_gap_with_spin_orbit_eV": 3.03, "covalent_groups_of_non_metals_per_formula_unit": {"C10H11FINO2": 1}, "dimensions_of_bonding": 0, "is_polar": false, "nearest_neighbours_Å": {"H–N": 1.01, "C–H": 1.08, "C–O": 1.21, "C–F": 1.35, "C–C": 1.38, "C–N": 1.38, "C–I": 2.1}, "neighbours": {"C1": "1 N at 1.38 Å and 2 C at 1.40 and 1.41 Å", "C2": "2 O at 1.21 and 1.33 Å (124° apart) and 1 C at 1.51 Å", "C3, C8 and C9": "1 H at 1.08 Å and 2 C at 1.38 to 1.40 Å (C–C–C 119 to 122°)", "C4": "2 C at 1.39 and 1.41 Å (122° apart) and 1 I at 2.10 Å", "C5": "1 F at 1.35 Å and 2 C at 1.38 Å", "C6": "2 H at 1.09 Å (109° apart), 1 O at 1.46 Å and 1 C at 1.51 Å (O–C–C 108°)", "C7": "2 H at 1.10 Å (107° apart), 1 N at 1.44 Å and 1 C at 1.51 Å (N–C–C 109°)", "C10": "3 H at 1.09 Å and 1 C at 1.51 Å", "H1, H2, H4, H5, H6, H7, H8, H9, H10 and H11": "1 C at 1.08 to 1.10 Å", "H3": "1 N at 1.01 Å, facing 1 I at 2.75 Å (N–H···I 111°), with 1 O to the side at 2.28 Å (N–H···O 103°)", "O1": "1 C at 1.21 Å", "O2": "2 C at 1.33 and 1.46 Å (116° apart)", "N": "1 H at 1.01 Å and 2 C at 1.38 and 1.44 Å (C–N–C 121°)", "I": "1 C at 2.10 Å", "F": "1 C at 1.35 Å"}, "lowest_mixture_of_other_formulas": [{"formula": "C", "share_of_atoms": 0.365}, {"formula": "NH4I", "space_group": "P4/nmm", "share_of_atoms": 0.231, "formation_energy_eV_per_atom": -0.499, "structure_is_from": "the Materials Project"}, {"formula": "(H3O)F", "space_group": "Pnma", "share_of_atoms": 0.192, "formation_energy_eV_per_atom": -1.363, "structure_is_from": "the Materials Project"}, {"formula": "H2O", "space_group": "R-3", "share_of_atoms": 0.115, "formation_energy_eV_per_atom": -1.067, "structure_is_from": "the Materials Project"}, {"formula": "CH4", "space_group": "I-43m", "share_of_atoms": 0.096, "formation_energy_eV_per_atom": -0.258, "structure_is_from": "the Materials Project"}], "energy_above_that_mixture_meV_per_atom": 256}, "measured": ["Measured at 170 K: a = 7.585 Å, b = 7.958 Å, c = 10.824 Å, α = 100.88°, β = 93.12° and γ = 118.46° (Zheng et al., Green Chemistry, 2024; COD 7249748). The relaxed volume is 5.8% smaller. In the measured cell, the relaxed fractional coordinates put every atom but H within 0.14 Å of its measured place, and every H within 0.50 Å. A measured place of H is often rough, above all where it was found with X-rays, which hardly see H and put it too near the atom that it is bonded to."], "notes_on_the_results": {"notes": ["DFT reaches this structure both by itself and after a learned potential has taken the relaxation's first steps. No distortion of lower symmetry was looked for, except any that an order of spins or orbitals brings, so the crystal may be unstable against one.", "Its volume ends 6% smaller than in the measured structure from which it began. The calculation leaves out thermal and zero-point expansion.", "The strongest bonds, judged by their lengths, form separate C₁₀H₁₁O₂NIF groups, and the shortest contact between those is H–H at 2.16 Å. Between atoms other than H it is F–F at 2.74 Å.", "No moments survive from a start with parallel spins.", "The band gap is indirect, from a point near k = (−0.39, 0.12, 0.54) to the zone-boundary point k = (0.5, −0.5, 0.5). The least direct gap lies at the zone-boundary point k = (0.5, −0.5, 0.5). Here k is in the reciprocal axes of the conventional cell."]}, "run_times": {"relaxation_and_ground_state": ["The learned potential PET-MAD, first guess at the structure, which DFT may not use (52 atoms): 45 s on 4 vCPUs (AMD EPYC).", "r²SCAN+rVV10 single point, 3 runs (52 atoms, 18 k-points): from 7 s to 19 s (spin-polarised) on 16 vCPUs (Intel Xeon), summing to 40 s.", "r²SCAN+rVV10 relaxation, 5 runs (52 atoms): from 15 s (18 k-points, 2 steps) to 43 s (18 k-points, 12 steps) on 16 vCPUs (Intel Xeon), summing to 2.6 min.", "r²SCAN+rVV10 single point with band energies, 2 runs (52 atoms, 18 k-points): 27 s (bands at 54 k-points) and 49 s (bands at 87 k-points) on 16 vCPUs (Intel Xeon).", "r²SCAN+rVV10+SOC single point with band energies (52 atoms, 18 k-points, bands at 14 k-points): 33 s on 16 vCPUs (Intel Xeon).", "Together these used 84 vCPU-minutes."]}}